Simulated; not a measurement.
{"subject": "Segregation of B in place of Si to the coincidence interface of tetragonal MoSi2(110) with β-Si3N4(0001)", "series": ["Guests in place of Si at the coincidence interface of tetragonal MoSi2(110) with β-Si3N4(0001), in which the guest changes", "B in place of Si at the interfaces of MoSi2 (C11b), in which the other material or the faces that meet changes"], "method": "Plane-wave PAW r²SCAN, at a cutoff of 510 eV, with no spin–orbit coupling, zero-point energy or entropy. The periodic cell has 110 sites and one guest for every 0.53 nm² of the interface, 7.8 Å from its images. Its size is fixed, and its second interface, whose atoms are held, is 13.6 Å away across the MoSi2. The learned potential PET-MAD proposed forms at the interface from 61 starts. r²SCAN relaxed 7 of those forms, mostly the likeliest to be lowest. The perfect crystal, in a cell of 81 sites, was searched likewise. Throughout, the perfect crystal included, the guest replaces one Si atom. It may prefer another sort of site, which isn't compared here. A guest beside a vacancy wasn't tried, and a large one may lie lower there. Nor was it tried on the sites of the Si3N4 or inside that, where it may lie lower. Relaxations ran to 0.015 eV/Å, looser than the program's default, on 6 k-points with a Gaussian smearing of 0.25 eV. Each energy is a single point on 42 k-points, at a smearing of 0.15 eV, with a search for lower electronic states, extrapolated to no smearing. In those the program solves a few k-points and interpolates to the rest, which isn't its default, and the search's trials take a coarser mesh. The other cells' meshes are about as dense. The other methods are such single points on r²SCAN's lowest structures, scaled to their own volume of MoSi2: PBEsol (480 eV, lengths × 0.9978) and RPBE (480 eV, lengths × 1.0101). Neighbours are an element's atoms up to 1.25 times as far as its nearest. A segregation energy is a form's energy less that of the guest's lowest form in the perfect crystal, so a negative one means that the interface binds it. The perfect crystal's lowest form was also relaxed in r²SCAN in a cell of 432 sites. That changes its lowest energy by -0.05 eV in r²SCAN, -0.03 eV in PBEsol and -0.04 eV in RPBE, and the segregation energies count from there. Whether the guest would dissolve or precipitate isn't tested.", "known_errors": "In our tests on 6 cases at interfaces, twice the area moved the lowest segregation energy by 0.04 eV on average (8% of the mean size, and at most 0.11 eV), and the change in the work of separation by 0.07 eV on average (8% of the mean size, and at most 0.18 eV). Harder searches on other potentials found a form over 0.05 eV lower, in the bulk or at the interface, in none of 20 random cases, and on the faces in 4 of 20. None of those tests had a compound wire or SiO2. In MoSi2 and WSi2 a defect's energy can converge slowly with the cell's size. So a weak binding's sign may differ at a lower coverage. ", "lab_check": "Too few measurements could be compared to pass or fail our segregation energies at interfaces. Against the only one, a loosely measured enthalpy at Al's interface with Al₂O₃, r²SCAN bound the guest too weakly, by 57% of the measured size.", "clean_interface": {"method": "r²SCAN", "surface_cells_of_wire_and_partner": [3, 1], "angle_between_their_shortest_lattice_vectors_deg": 29.9, "wire_strain_percent": 0, "partner_principal_strains_percent": [3.1, 2.8], "wire_thickness_A": 13.6, "partner_thickness_A": 12.1, "wire_atoms_in_a_full_layer": 9, "wire_atoms_added_at_the_interface": 0, "wires_outer_layers": [{"atoms": 9, "spacing_from_the_partners_first_layer_A": 2.05}], "pairs_across_the_interface": {"Mo-N": {"shortest_A": 2.8}, "Mo-Si": {"shortest_A": 2.46, "within_3.18_A": {"pairs_per_nm2": 5.6, "mean_A": 2.51}}, "Si-N": {"shortest_A": 1.77, "within_2.18_A": {"pairs_per_nm2": 7.5, "mean_A": 1.89}}, "Si-Si": {"shortest_A": 2.51, "within_2.66_A": {"pairs_per_nm2": 7.5, "mean_A": 2.57}}}, "work_of_separation_J_m2": 2.25, "work_of_adhesion_against_a_perfect_face_J_m2": 2.25, "work_of_parting_one_layer_within_the_wire_J_m2": 3.57, "found_by": "learned potentials' searches over translations and the number of the wire's formula units, with the lowest forms relaxed in r²SCAN. The orientation and termination were chosen, and the interface was kept sharp."}, "in_the_perfect_crystal": [{"form": "in place of Si", "r²SCAN": {"site_without_the_guest": {"neighbours": "9 Si at a mean 2.88 Å and 5 Mo at a mean 2.60 Å", "Voronoi_volume_A3": 13.4}, "guest_to_neighbours_A": {"Si": [2.38, 2.61, 2.61, 2.61, 2.62], "Mo": [2.51, 2.51, 2.51, 2.51, 2.77]}, "guest_Voronoi_volume_A3": 12.7, "largest_move_of_the_host_A": 0.09, "guest_Bader_charge_e": -0.56}}], "at_the_interface": [{"form": "in place of Si, on the plane (the tightest site)", "such_places_per_nm2": 1.88, "r²SCAN": {"site_without_the_guest": {"neighbours": "1 N at a mean 1.91 Å, 5 Si at a mean 2.63 Å and 4 Mo at a mean 2.68 Å", "Voronoi_volume_A3": 12.8}, "guest_off_that_site_A": 1.2, "guest_to_neighbours_A": {"N": [1.43]}, "guest_Voronoi_volume_A3": 12.5, "largest_move_of_the_host_A": 0.27, "guest_Bader_charge_e": 0.36, "segregation_energy_eV": -0.86}}, {"form": "off its site, on the plane, with one Si site left empty 1.6 Å away", "such_places_per_nm2": 1.88, "r²SCAN": {"site_without_the_guest": {"Voronoi_volume_A3": 14.0}, "guest_off_that_site_A": 1.64, "guest_to_neighbours_A": {"N": [1.39]}, "guest_Voronoi_volume_A3": 12.9, "largest_move_of_the_host_A": 0.31, "guest_Bader_charge_e": 0.62, "segregation_energy_eV": -0.75}}, {"form": "in place of Si, on the plane", "such_places_per_nm2": 1.88, "r²SCAN": {"site_without_the_guest": {"neighbours": "1 N at a mean 1.77 Å", "Voronoi_volume_A3": 13.9}, "guest_off_that_site_A": 1.16, "guest_to_neighbours_A": {"N": [1.39]}, "guest_Voronoi_volume_A3": 13.8, "largest_move_of_the_host_A": 0.48, "guest_Bader_charge_e": 0.67, "segregation_energy_eV": -0.47}}, {"form": "in place of Si, 1.9 Å from the plane", "such_places_per_nm2": 1.88, "r²SCAN": {"site_without_the_guest": {"neighbours": "5 Si at a mean 2.66 Å, 4 Mo at a mean 2.60 Å and 3 N at a mean 3.39 Å", "Voronoi_volume_A3": 15.1}, "guest_off_that_site_A": 1.26, "guest_to_neighbours_A": {"Si": [2.05, 2.07, 2.07], "Mo": [2.32, 2.42, 2.49, 2.81]}, "guest_Voronoi_volume_A3": 12.5, "largest_move_of_the_host_A": 0.29, "guest_Bader_charge_e": -1.54, "segregation_energy_eV": -0.39}}, {"form": "in place of Si, 1.3 Å from the plane", "such_places_per_nm2": 1.88, "r²SCAN": {"site_without_the_guest": {"neighbours": "1 N at a mean 2.10 Å, 4 Mo at a mean 2.62 Å and 8 Si at a mean 2.82 Å", "Voronoi_volume_A3": 13.2}, "guest_off_that_site_A": 1.07, "guest_to_neighbours_A": {"Si": [2.03], "Mo": [2.17, 2.21, 2.21]}, "guest_Voronoi_volume_A3": 13.2, "largest_move_of_the_host_A": 0.26, "guest_Bader_charge_e": -0.99, "segregation_energy_eV": -0.27}}, {"form": "in place of Si, 1.7 Å from the plane (the roomiest site)", "such_places_per_nm2": 1.88, "r²SCAN": {"site_without_the_guest": {"neighbours": "5 Si at a mean 2.67 Å, 4 Mo at a mean 2.60 Å and 4 N at a mean 3.47 Å", "Voronoi_volume_A3": 15.3}, "guest_off_that_site_A": 0.99, "guest_to_neighbours_A": {"Si": [2.07, 2.09, 2.28, 2.48], "Mo": [2.25, 2.41, 2.5]}, "guest_Voronoi_volume_A3": 11.9, "largest_move_of_the_host_A": 0.92, "guest_Bader_charge_e": -1.21, "segregation_energy_eV": -0.23}}], "lowest_form": {"segregation_energy_eV": {"r²SCAN": -0.86, "PBEsol": -0.56, "RPBE": -0.8}, "agreement": "The methods agree on the sign. In r²SCAN, PBEsol and RPBE the interface binds the guest. They span 0.30 eV, or 35% of the largest."}, "cohesion": {"method": "The cell is parted between its two materials by 13 Å of vacuum, with a dipole correction, and relaxed. The change in the work of separation is the guest's energy on the faces less that in its lowest form at the interface (Rice and Wang's measure), so a positive one strengthens it and a negative one embrittles it. This is ideal brittle parting, with no plasticity, and it matters only as far as the guest gathers there. r²SCAN relaxed 6 of the potential's forms on the faces. The two materials stay joined at the cell's second interface.", "lab_check": "This sort missed its lab check, of the sign of a guest's effect on adhesion. With the guest in the lowest form that counted on either face, r²SCAN (in some cases r²SCAN+rVV10) had the right sign in 12 of 13 cases where it lowers a measured adhesion, and in 6 of 11 where it raises one (3 of 11 before we found values on oxides' faces unsound, and stopped counting them). With the guest kept on the wire's face those were 9 of 13 and 9 of 11. Most of the measurements are loose, and a bare face can be far more reactive than a real one.", "doubts": ["Some of these results are doubtful; see the notes after them."], "with_the_guest_on_the_face_of_the_wire": {"form": "1.0 Å beneath the outermost plane of the face of MoSi2, with one Si site left empty 1.6 Å away", "r²SCAN": {"site_without_the_guest": {"neighbours": "4 Si at a mean 2.61 Å and 4 Mo at a mean 2.61 Å"}, "guest_off_that_site_A": 1.61, "guest_to_neighbours_A": {"Si": [1.99, 2.01, 2.04], "Mo": [2.29, 2.35, 2.56, 2.59]}, "guest_Voronoi_volume_A3": 12.7, "largest_move_of_the_host_A": 0.39, "guest_Bader_charge_e": -1.78, "change_in_work_function_eV": 0.2, "segregation_energy_eV": -0.5}, "change_in_work_of_separation_eV_per_guest": {"r²SCAN": 0.35, "PBEsol": 0.37, "RPBE": 0.43}}, "with_the_guest_on_the_face_of_the_other_material": {"form": "0.3 Å beyond the outermost plane of the face of Si3N4, with one Si site left empty on the other face", "r²SCAN": {"site_without_the_guest": {"neighbours": "5 Si at a mean 2.72 Å and 4 Mo at a mean 2.61 Å"}, "guest_to_neighbours_A": {"N": [1.29]}, "largest_move_of_the_host_A": 1.11, "guest_Bader_charge_e": 0.75, "change_in_work_function_eV": -0.76}}, "notes_on_the_results": {"doubts": ["Relaxed again without the guest, the host of the form on the Si3N4 ends in another form, 0.23 eV below the clean parted cell in r²SCAN. The guest's energies there count from that host. If it takes that form only once the guest has gone, they're too high by as much.", "So its faces are metastable, and the value of a guest that disturbs them is unsure by up to about 0.3 eV.", "The bare Si3N4 is rough and soft. "]}}, "structure": {"about": "The lowest form at the interface, relaxed in r²SCAN, in Å, from the guest outwards. The interface is normal to z.", "cell": [[6.765, 3.918, 0.0], [-6.787, 3.918, 0.0], [-1.081, -1.004, 25.682]], "atoms": "B 0.00 0.00 0.00; N 0.79 0.57 1.04; Si 0.50 -1.68 -1.21; Mo -1.76 -0.34 -1.16; Si -2.25 0.33 1.14; Si 0.19 2.32 1.05; N -1.62 2.04 1.15; Si 1.34 -0.30 2.52; Mo 2.69 -0.30 -0.99; Si -1.79 2.20 -0.92; N 0.65 -1.92 2.43; N -1.80 -0.52 2.59; Si -0.68 0.39 -3.30; Si -1.09 -2.13 2.52; Si 2.58 2.41 -1.13; Si 1.58 -0.89 -3.24; Mo 0.37 3.66 -1.06; N 0.71 3.05 2.55; Mo 1.57 1.69 -3.33; N 3.08 -0.44 2.62; Mo -0.71 -2.24 -3.32; N 0.87 0.58 3.96; N -3.97 0.65 1.23; Si 4.01 -0.53 1.17; Si -4.14 0.96 -0.52; Si -0.70 2.98 -3.19; Si -2.97 -0.93 -3.32; Si 0.15 2.21 3.98; Si -2.32 0.39 3.99; N -1.61 2.02 3.96; Mo -2.97 1.68 -3.30; Si 4.69 1.23 -0.52; Si 3.81 0.35 -3.18; N -1.59 -2.96 3.98; N 5.15 0.84 1.15; Si 1.38 -0.27 5.41; Si 0.42 1.02 -5.55; Si -5.06 0.60 2.53; N -4.08 0.58 3.99; N -1.83 -0.46 5.43; N 0.67 -1.89 5.40; Si 0.42 -1.60 -5.52; Si 4.13 -0.47 4.02; Mo -1.83 -0.29 -5.55; Si -1.09 -2.08 5.41; Si -5.22 0.37 -3.25; Mo 2.68 -0.29 -5.55; Si -1.85 2.32 -5.49; N 0.67 3.06 5.41; N 3.14 -0.44 5.45; Si 2.66 2.31 -5.52; Mo 0.41 3.63 -5.54; N 0.90 0.61 6.84; Si -4.09 1.02 -5.52; Si 0.17 2.23 6.86; Si -2.31 0.42 6.87; N -1.60 2.04 6.89; Si -5.07 0.59 5.42; Si 4.93 1.01 -5.54; N -1.60 -2.92 6.85; Si -0.72 0.35 -7.79; N -4.07 0.59 6.85; Si 1.55 -0.95 -7.82; Si 4.14 -0.45 6.90; Mo 1.54 1.66 -7.78; Mo -0.71 -2.26 -7.78; Si -0.72 2.98 -7.80; Si 1.39 -0.24 8.30; Si -2.97 -0.95 -7.82; Mo -2.98 1.66 -7.76; N -1.80 -0.44 8.29; N 0.68 -1.86 8.33; Si -1.08 -2.06 8.27; Si 3.79 0.35 -7.81; N 3.15 -0.43 8.34; Si -5.24 0.35 -7.77; Si -5.05 0.62 8.30; N 0.88 0.69 9.68; Si 0.16 2.30 9.75; Si -2.25 0.43 9.76; Si 0.41 0.98 -10.07; Mo -1.85 -0.32 -10.00; N -1.58 2.06 9.88; N -1.59 -2.97 9.67; Si 0.40 -1.62 -10.16; N -6.09 -0.81 8.28; Mo 2.67 -0.31 -10.02; Si -1.85 2.30 -10.03; N -3.99 0.65 9.69; Mo 0.39 3.62 -9.99; Si 4.13 -0.46 9.81; Si 2.64 2.30 -10.08; Si -4.13 0.99 -10.02; N -1.70 -0.54 11.08; Si 1.31 -0.10 11.17; Si 4.92 1.01 -10.08; N 0.70 -1.84 11.18; Si -1.05 -2.16 11.09; N 3.08 -0.34 11.23; Si -4.90 0.66 11.17; Mo 1.55 1.62 -12.23; Si -0.67 2.93 -12.18; Mo -0.74 -2.23 -12.35; Si -2.99 -0.92 -12.22; Mo -3.00 1.64 -12.14; N -6.05 -0.66 11.05; Si 1.62 -0.98 -12.49; Si -2.01 -0.55 12.82; Si 3.98 0.24 -12.67; Si -6.33 -0.81 12.80"}, "run_times": ["relaxations with the learned potential PET-MAD, which propose the guest's sites, 3 runs (81 to 110 atoms): 52 to 272 s each on 16 vCPUs (AMD EPYC, Intel Xeon).", "r²SCAN relaxation, 25 runs (81 to 110 atoms): 67 to 1,140 s each on 8 vCPUs (AMD EPYC, Intel Xeon).", "r²SCAN single point, with a search for lower electronic states, in the DFT code, 14 runs (81 to 110 atoms): 231 to 3,210 s each on 8 vCPUs (AMD EPYC, AMD EPYC 9755, Intel Xeon).", "PBEsol stresses of the perfect crystal, for its lattice, in the DFT code (3 atoms): 20 s on 16 vCPUs (AMD EPYC).", "PBEsol single point, with a search for lower electronic states, in the DFT code, 9 runs (81 to 110 atoms): 78 to 681 s each on 8 vCPUs (AMD EPYC, AMD EPYC 9755, Intel Xeon).", "RPBE stresses of the perfect crystal, for its lattice, in the DFT code (3 atoms): 19 s on 16 vCPUs (AMD EPYC).", "RPBE single point, with a search for lower electronic states, in the DFT code, 9 runs (81 to 110 atoms): 85 to 1,027 s each on 8 vCPUs (AMD EPYC, AMD EPYC 9755, Intel Xeon).", "r²SCAN single point, with a search for lower electronic states, in the DFT code, 3 runs (110 to 432 atoms): 45 to 69 s each on one H100.", "PBEsol single point, with a search for lower electronic states, in the DFT code, 3 runs (110 to 432 atoms): 21 to 35 s each on one H100.", "RPBE single point, with a search for lower electronic states, in the DFT code, 3 runs (110 to 432 atoms): 19 to 50 s each on one H100.", "rev-vdW-DF2 stresses of the perfect crystal, for its lattice, in the DFT code (3 atoms): 36 s on 16 vCPUs (Intel Xeon).", "rev-vdW-DF2 single point, with a search for lower electronic states, in the DFT code, 2 runs (81 atoms): 101 to 112 s each on 8 vCPUs (AMD EPYC).", "r²SCAN relaxation (432 atoms): 19 s on one H100.", "rev-vdW-DF2 single point, with a search for lower electronic states, in the DFT code, 2 runs (432 atoms): 21 to 34 s each on one H100."]}